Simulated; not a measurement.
{"formula": "Na2S", "space_group": "Fm-3m", "property": "relaxed structure and ground state", "method": {"name": "rVV10", "program": "VASP 6.6.1", "in_general": "The crystal is relaxed with density functional theory in VASP, a plane-wave PAW code, using rVV10, a nonlocal van der Waals functional, with spin. DFT starts from a learned potential's guess (PET-MAD or PET-OMat) where that lies near the starting structure, and from the starting structure too where the guess goes far. A few collinear magnetic orders are tried wherever a moment survives, and the relaxation keeps the starting symmetry unless such an order lowers it. All this is at 0 K, for perfectly ordered crystals, without zero-point energy, spin–orbit coupling or a Hubbard U. VASP gives the energies, forces and stresses, and our own optimiser moves the atoms and the cell, with the stress corrected for the finite cutoff."}, "structure": {"cell": {"a": 6.52}, "sites": [["Na", "8c", 0.25, 0.25, 0.25], ["S", "4a", 0, 0, 0]], "relaxed_in": "rVV10", "starting_structure": "a measured one from the Crystallography Open Database", "before_relaxation": {"space_group": "Fm-3m", "cell": {"a": 6.547}, "sites": [["Na", "8c", 0.25, 0.25, 0.25], ["S", "4a", 0, 0, 0]]}}, "values": {"volume_Å3_per_atom": 23.1, "density_g_per_cm3": 1.87, "formation_energy_eV_per_atom": -1.172, "band_gap_eV": 2.29, "least_direct_gap_eV": 2.29, "magnetic_order": "none"}, "measured": ["Measured at an unlisted temperature: a = 6.547 Å (Bonneau et al., Inorganic Chemistry 31, 2127, 1992; COD 4344366). The relaxed volume is 1.2% smaller."], "notes_on_the_results": {"notes": ["Relaxed Na₂S: space group Fm-3m, 3 atoms in the primitive cell, 23.10 Å³ per atom, 1.87 g/cm³", "Neighbours: Na has 4 S at 2.82 Å [NaS₄ tetrahedron]. S has 8 Na at 2.82 Å [SNa₈ cube]. The shortest Na–Na distance is 3.26 Å.", "Formation energy: −1.172 eV per atom, from bcc Na (space group Im-3m) and orthorhombic S₈ (space group Fddd).", "Magnetism: no moments survive from a start with parallel spins.", "Band gap (rVV10): 2.29 eV, direct, at Γ."]}, "run_times": {"this_calculation": ["VASP, rVV10 single point, 2 runs (3 atoms): 8 s (4×4×4 k-mesh, spin-polarised, light settings) and 11 s (7×7×7 k-mesh) on 16 vCPUs.", "The learned potential PET-OMat, finite-difference Hessian to precondition DFT's relaxation (3 atoms): 12 s on 4 vCPUs (AMD EPYC).", "VASP, rVV10 relaxation (3 atoms, 4×4×4 k-mesh, 3 steps): 26 s on 16 vCPUs (AMD EPYC).", "VASP, rVV10 single point with band energies (3 atoms, 5×5×5 k-mesh, bands at 56 k-points): 17 s on 16 vCPUs (Intel Xeon).", "Together these used 17 vCPU-minutes."]}}